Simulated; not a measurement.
{"formula": "MgZnSe2", "space_group": "Pna2_1", "property": "point defect", "of": {"defect": "Mg on Zn's site"}, "method": {"name": "HSE06 supercell at one k-point, with the atoms held where r²SCAN+rVV10 left them after a search in PBEsol, and corrected for its size", "program": "VASP 6.6.1, with our DFT code for the band gap and the permittivities, and pydefect 0.10.1 for the correction"}, "notes": ["Charges from +2 to −2 were calculated, in a supercell of 48 atoms whose images lie 9.7 Å apart. There, at one mean-value k-point, away from Γ, VASP relaxed 17 defect structures with PBEsol, and then, with r²SCAN+rVV10, the best at each charge that the defect held. A relaxation stops, often at its first step in the second functional, once it is predicted to gain under 4 meV more in the first or 8 meV in the second, and that gain is counted. One that runs out of steps may have up to 50 meV left. The size correction (after Kumagai and Oba) uses a static permittivity of 7.7 to 8.1 by axis.", "VASP then ran HSE06 on one of the defect's structures and on the perfect cell, with the atoms held. Those are the states that were stable in r²SCAN or might become so, and the hybrid hasn't tested any other charge. The valence-band top is the perfect cell's highest level, moved by r²SCAN's step from its k-point to the true top, and the gap of 3.1 eV is HSE06's by our DFT code.", "An electron that might trap itself beside it wasn't sought. Only the nearest neighbours are listed, so longer bonds may be left out.", "The remaining notes are on the crystal's structure and ground state.", "The gap in r²SCAN+rVV10 is typically 20 to 30% too narrow, by our tests."], "caution": "Some of these results are doubtful; see the notes after them.", "structure": {"cell": {"a": 7.081, "b": 8.201, "c": 6.677}, "sites": [["Mg", "4a", 0.0867, 0.1235, 0], ["Zn", "4a", 0.0802, 0.6258, 0.0021], ["Se", "4a", 0.0743, 0.6182, 0.3691], ["Se", "4a", 0.0912, 0.1324, 0.3847]], "relaxed_in": "r²SCAN+rVV10", "starting_structure": "a calculated one from the Alexandria database"}, "values": {"host_band_gap_eV": 3.12, "stable_charges": [0], "transition_levels": []}, "ground_state": {"method": "r²SCAN+rVV10", "program": "our DFT code", "energy_above_hull_meV_per_atom": 24, "magnetic_order": "none"}, "notes_on_the_results": {"notes": ["The defect is neutral at every Fermi level, with no level found in the gap. No positive state was found to be stable in the gap. No negative state was found to be stable in the gap.", "Counting from the valence-band top, the study from r²SCAN+rVV10's energies, in the same gap, has no level in the gap.", "At a charge of 0, it has 4 Se at 2.55 Å, where Zn had 4 Se at 2.45 Å.", "HSE06 often makes so wide a gap too narrow, by a few tenths of an eV or, in the widest, by over 2 eV, so levels may lie further from one edge or both than is given, and one just inside the true gap may be missed."], "on_the_method": {"known_error": "This sort of defect wasn't checked systematically, but donors' levels deeper than 0.1 eV were 0.3 eV from measured ones on average, and anion vacancies' 0.5 eV."}}, "run_times": {"this_property": ["Our DFT code, r²SCAN single point, 2 runs (16 atoms): 19 s (36 k-points) and 34 s (96 k-points) on 4 vCPUs (AMD EPYC).", "Our DFT code, r²SCAN single point with band energies (16 atoms, 36 k-points, bands at 72 k-points): 19 s on 16 vCPUs (AMD EPYC).", "Our DFT code, r²SCAN single point with band energies (16 atoms, 36 k-points, bands at 5 k-points): 22 s on 4 vCPUs (AMD EPYC).", "Our DFT code, HSE06 single point (16 atoms, 36 k-points): 2.2 min on 16 vCPUs (AMD EPYC).", "Our DFT code, r²SCAN single point with band energies (16 atoms, 54 k-points, bands at 4 k-points): 27 s on 4 vCPUs (AMD EPYC).", "Our DFT code, r²SCAN DFPT Γ-point phonons, permittivity and Born charges with their ground state (16 atoms, 48 k-points, further k-points of its own for the field's response): 2.1 min on 16 vCPUs (AMD EPYC).", "pydefect, finite-size charge corrections, 19 runs: 3 to 6 s each on 4 vCPUs (AMD EPYC), summing to 67 s.", "Its runs, timed or not, include those on the perfect crystal, and the semilocal search for the defect's structures."]}}